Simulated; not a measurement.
{"formula": "Cu6CoGeS8", "space_group": "F-43m", "property": "electric field gradients and quadrupole couplings", "method": {"name": "r²SCAN", "program": "dft", "known_error": "In our tests on 74 crystals, none a known magnet or with a U, 83 quadrupole couplings lay typically 10% from the measured ones, but small ones can be far off, and in four salts with nearly degenerate d orbitals Fe's Mössbauer splittings were mostly 1.6 to 3 times too large."}, "notes": ["The gradients are for atoms at rest. Vzz is the tensor's principal value of largest size. A coupling is the size of eQVzz/h, for the isotope's tabulated quadrupole moment Q (Stone, IAEA, INDC(NDS)-0833, 2021). A site's number counts its element's sites in the structure's order.", "The gradients are those of the magnetic state, whose order, uneven filling of the orbitals or slight distortion can give a site a gradient or an asymmetry that the structure's symmetry forbids. Where it makes a site's atoms differ, the largest is given. An NQR line leaves out the hyperfine field of that order, which would split it.", "The remaining notes are on the crystal's structure and ground state.", "Without a U, r²SCAN can turn an insulating sulfide or selenide with moments into a metal, as r²SCAN did GaV₄S₈ in our tests, though most such metals had no gap in HSE06 either.", "r²SCAN can give a metal moments that are too large, or that the real one lacks, and can choose the wrong order."], "caution": "Some of these results are doubtful; see the notes after them.", "values": {"sites": {"Cu": {"Vzz_1e21_V_per_m2": -0.83, "asymmetry": 0.45, "Vzz_axis": "along ⟨110⟩", "isotope": "63Cu", "quadrupole_coupling_size_MHz": 4.4, "highest_NQR_line_MHz": 2.27}, "Co": {"Vzz_1e21_V_per_m2": 0.0}, "Ge": {"Vzz_1e21_V_per_m2": 0.0}, "S1": {"Vzz_1e21_V_per_m2": 1.19, "asymmetry": 0.0, "isotope": "33S", "quadrupole_coupling_size_MHz": 2.0, "highest_NQR_line_MHz": 0.998}, "S2": {"Vzz_1e21_V_per_m2": 11.6, "asymmetry": 0.0, "isotope": "33S", "quadrupole_coupling_size_MHz": 19.4, "highest_NQR_line_MHz": 9.72}}}, "structure": {"cell": {"a": 10.399}, "sites": [["Cu", "24f", 0.244, 0, 0], ["Co", "4c", 0.25, 0.25, 0.25], ["Ge", "4d", 0.75, 0.75, 0.75], ["S", "16e", 0.1286, 0.1286, 0.1286], ["S", "16e", 0.6251, 0.6251, 0.6251]], "relaxed_in": "r²SCAN", "starting_structure": "a calculated one, made by putting other elements into a structure from the Materials Project or the Crystallography Open Database and relaxing it with the learned potential PET-OMat"}, "ground_state": {"method": "r²SCAN", "program": "dft", "energy_above_hull_meV_per_atom": 22, "magnetic_order": "ferromagnetic"}, "notes_on_the_results": {"notes": ["By Löwdin's projections, Cu's d orbitals hold 9.66 electrons, and dxy + dx²−y² − (dxz + dyz)/2 − dz² is −0.03, with z along the axis of Vzz. These counts move charge from anions to cations, so they compare only between sites with like neighbours, and to about 0.03 electron. A positive imbalance makes Vzz more positive, but uneven p orbitals, which aren't counted, often outweigh it.", "At S1 and S2, a coarser mesh of k-points may change the gradient by up to a quarter, or by 0.04 × 10²¹ V/m² where it is small."]}, "run_times": {"this_property": ["r²SCAN single point with electric field gradients, 2 runs (16 atoms, spin-polarised): 68 s (7×7×7 k-mesh) and 1.9 min (9×9×9 k-mesh) on 16 vCPUs (AMD EPYC).", "r²SCAN single point (16 atoms, 9×9×9 k-mesh, spin-polarised): 2.5 min on 16 vCPUs (AMD EPYC).", "Together these used 89 vCPU-minutes."]}}